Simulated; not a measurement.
{"formula": "MnCo5Ga4", "space_group": "P4/mmm", "property": "orbital make-up of the electronic states", "method": {"name": "r²SCAN, with Löwdin's projections of the states", "program": "our DFT code", "known_error": "In our tests on 61 crystals, our DFT code and VASP agreed within 0.05 eV on a centre and 1 point on a share nine times in ten, but another choice of orbitals often changes a share by 10 to 60% of itself, and typically moves a centre by 0.1 eV, or by 0.3 for an early metal's d and 0.7 for a metal's p."}, "notes": ["Our DFT code projects the states on free atoms' orbitals, made orthogonal by Löwdin's method, and our own script averages over energy, so counts and shares are approximate.", "A shell's centre is the mean energy of the middle 80% of its filled states, over all its element's atoms, and its marks are the means around their 10% and 90% points. Its count includes its share of the bonds, so a formally empty shell has one too.", "Energies are from the Fermi level, and states are counted down to −12 eV, or −17 for Ga 4s and Ga 4p. A shell may have gaps between its marks, so its centre is a mean and needn't be a level. Weight in a distant band can pull a mark far out, and the centre too.", "Densities of states are of both spins, and are converged to about 5%, except beside narrow peaks and in dips. Those at the Fermi level are averaged over about 0.1 eV, so beside a steep edge they take in its tail.", "The rest of the states lies in shells that aren't named, such as most elements' outer s, or in no orbital, as between the atoms. Most metals' empty p shells aren't projected on, so their neighbours' counts and shares take in part of that weight.", "The remaining notes are on the crystal's structure and ground state.", "r²SCAN puts the magnetic metals Cr, Fe and Co too low in energy beside many of their compounds, so one that has been made can seem unstable, most of all where that element is among its competing phases.", "r²SCAN can give a metal moments that are too large, or that the real one lacks, and can choose the wrong order."], "structure": {"cell": {"a": 2.887, "c": 14.03}, "sites": [["Mn", "1a", 0, 0, 0], ["Co", "1d", 0.5, 0.5, 0.5], ["Co", "2h", 0.5, 0.5, 0.1017], ["Co", "2h", 0.5, 0.5, 0.3012], ["Ga", "2g", 0, 0, 0.1981], ["Ga", "2g", 0, 0, 0.4]], "relaxed_in": "r²SCAN", "starting_structure": "a calculated one from the Alexandria database"}, "values": {"filled_shells": {"Mn 3d": {"electrons_per_atom": 5.7, "centre_eV": -2.12, "lower_mark_eV": -4.1, "upper_mark_eV": -0.6}, "Co 3d": {"electrons_per_atom": 8.0, "centre_eV": -1.74, "lower_mark_eV": -3.8, "upper_mark_eV": -0.6}, "Ga 4s": {"electrons_per_atom": 1.1, "centre_eV": -7.63, "lower_mark_eV": -10.7, "upper_mark_eV": -4.1}, "Ga 4p": {"electrons_per_atom": 2.4, "centre_eV": -4.42, "lower_mark_eV": -8.9, "upper_mark_eV": -1.4}}, "states_at_the_fermi_level_per_eV_per_atom": 0.35, "mean_states_per_eV_per_atom_in_ranges_from_the_fermi_level": {"−1.5 to 0 eV": 1.56, "−0.3 to 0 eV": 0.47, "0 to 0.3 eV": 0.28, "0 to 1.5 eV": 0.38}, "shares_at_the_fermi_level_percent": {"Co 3d": 67, "Ga 4p": 14, "Mn 3d": 9, "Ga 4s": 1, "the rest": 9}, "states_at_the_fermi_level_per_eV_per_atom_of_its_element": {"Mn 3d": 0.32, "Co 3d": 0.47, "Ga 4s": 0.009, "Ga 4p": 0.12}}, "ground_state": {"method": "r²SCAN", "program": "our DFT code", "energy_above_hull_meV_per_atom": 12, "magnetic_order": "ferrimagnetic"}, "notes_on_the_results": {"notes": ["Within 1.5 eV of the Fermi level the density of states, per eV and atom and averaged over about 0.1 eV, is highest (2.32) at −1.00 eV. It stays above half of that from −1.93 to −0.48 eV. Within 1.5 eV of the Fermi level it is lowest (0.26) at +0.25 eV."]}, "run_times": {"this_property": ["Our DFT code, r²SCAN single point with density of states (10 atoms, 432 k-points, 2,645-point k-mesh for the density of states, spin-polarised): 41 s on 16 vCPUs (AMD EPYC)."]}}